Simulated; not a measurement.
{"formula": "V4P3", "space_group": "C2/m", "property": "electric field gradients and quadrupole couplings", "method": {"name": "r²SCAN", "program": "dft", "known_error": "In our tests on 74 crystals, none a known magnet or with a U, 83 quadrupole couplings lay typically 10% from the measured ones, but small ones can be far off, and in four salts with nearly degenerate d orbitals Fe's Mössbauer splittings were mostly 1.6 to 3 times too large."}, "notes": ["The gradients are for atoms at rest. Vzz is the tensor's principal value of largest size. A coupling is the size of eQVzz/h, for the isotope's tabulated quadrupole moment Q (Stone, IAEA, INDC(NDS)-0833, 2021). A site's number counts its element's sites in the structure's order.", "The gradients are those of the magnetic state, whose order, uneven filling of the orbitals or slight distortion can give a site a gradient or an asymmetry that the structure's symmetry forbids. Where it makes a site's atoms differ, the largest is given. An NQR line leaves out the hyperfine field of that order, which would split it.", "The remaining notes are on the crystal's structure and ground state.", "r²SCAN can give a metal moments that are too large, or that the real one lacks, and can choose the wrong order."], "caution": "Some of these results are doubtful; see the notes after them.", "structure": {"cell": {"a": 13.344, "b": 3.204, "c": 8.896, "beta": 99.4}, "sites": [["V", "2a", 0, 0, 0], ["V", "2c", 0, 0, 0.5], ["V", "4i", 0.2231, 0, 0.1642], ["V", "4i", 0.3425, 0, 0.56], ["V", "4i", 0.4392, 0, 0.2714], ["P", "4i", 0.0699, 0, 0.2643], ["P", "4i", 0.1792, 0, 0.6515], ["P", "4i", 0.364, 0, 0.0144]], "relaxed_in": "r²SCAN", "starting_structure": "a guess, made by putting other elements into another crystal's structure, and relaxing or resizing it with learned potentials"}, "values": {"sites": {"V1": {"Vzz_1e21_V_per_m2": -2.51, "asymmetry": 1.0, "isotope": "51V", "quadrupole_coupling_size_MHz": 3.16, "highest_NQR_line_MHz": 0.605}, "V2": {"Vzz_1e21_V_per_m2": 3.25, "asymmetry": 0.08, "Vzz_axis": "at 64° to its shortest bond (to P)", "isotope": "51V", "quadrupole_coupling_size_MHz": 4.08, "highest_NQR_line_MHz": 0.874}, "V3": {"Vzz_1e21_V_per_m2": -3.4, "asymmetry": 0.28, "Vzz_axis": "at 31° to its shortest bond (to P)", "isotope": "51V", "quadrupole_coupling_size_MHz": 4.27, "highest_NQR_line_MHz": 0.909}, "V4": {"Vzz_1e21_V_per_m2": 2.24, "asymmetry": 0.78, "Vzz_axis": "along b", "isotope": "51V", "quadrupole_coupling_size_MHz": 2.82, "highest_NQR_line_MHz": 0.564}, "V5": {"Vzz_1e21_V_per_m2": -3.45, "asymmetry": 0.7, "Vzz_axis": "at 28° to its shortest bond (to P)", "isotope": "51V", "quadrupole_coupling_size_MHz": 4.34, "highest_NQR_line_MHz": 0.88}, "P1": {"Vzz_1e21_V_per_m2": 1.28, "asymmetry": 0.98}, "P2": {"Vzz_1e21_V_per_m2": -0.89, "asymmetry": 0.66}, "P3": {"Vzz_1e21_V_per_m2": -2.5, "asymmetry": 0.16}}}, "ground_state": {"method": "r²SCAN", "program": "dft", "energy_above_hull_meV_per_atom": 12, "magnetic_order": "antiferromagnetic"}, "notes_on_the_results": {"notes": ["By Löwdin's projections, V2's d orbitals hold 4.02 electrons, and dxy + dx²−y² − (dxz + dyz)/2 − dz² is +0.12, with z along the axis of Vzz; V3's d orbitals hold 4.01 electrons, and dxy + dx²−y² − (dxz + dyz)/2 − dz² is −0.07, with z along the axis of Vzz; V5's d orbitals hold 4.11 electrons, and dxy + dx²−y² − (dxz + dyz)/2 − dz² is −0.13, with z along the axis of Vzz. These counts move charge from anions to cations, so they compare only between sites with like neighbours, and to about 0.03 electron. A positive imbalance makes Vzz more positive, but uneven p orbitals, which aren't counted, often outweigh it.", "At P1, P2 and P3, a coarser mesh of k-points may change the gradient by up to a quarter, or by 0.04 × 10²¹ V/m² where it is small.", "Where the asymmetry is near 1, Vzz's sign and axis say little.", "The remaining notes are on the crystal's structure and ground state.", "The crystal lies 12 meV per atom above another structure of this formula, one from the Materials Project in space group Cmcm."]}, "run_times": {"this_property": ["r²SCAN single point with electric field gradients, 2 runs (28 atoms, spin-polarised): 54 s (140 k-points) and 1.8 min (264 k-points) on 16 vCPUs (AMD EPYC).", "r²SCAN single point (28 atoms, 270 k-points, spin-polarised): 2.2 min on 16 vCPUs (AMD EPYC).", "Together these used 78 vCPU-minutes."]}}